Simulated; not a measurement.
{"formula": "NaYSn2Br8", "space_group": "P2/m", "property": "refractive index and optical absorption", "method": {"name": "r²SCAN+rVV10 by independent particles, moved to HSE06's gap, without excitons, local fields, phonons or spin–orbit coupling", "program": "dft", "known_error": "In our tests on 54 crystals with direct gaps over 1.2 eV, it missed the refractive index measured below the gap by 3% on average, while Abbe numbers were about a quarter too high, and absorption near the edge was often only half the measured."}, "notes": ["The onsets share the error of HSE06's gap. In our tests on 31 oxides and halides of Zn, Cd, Ga, In, Ge, Sn or Sb, HSE06's gap was nearly always narrower than the measured one, by 0.55 eV on average.", "Coordinates of k are in the reciprocal axes of the conventional cell.", "The remaining notes are on the crystal's structure and ground state.", "The gap of a halide in r²SCAN+rVV10 is typically 25 to 35% too narrow, by our tests."], "caution": "Some of these results are doubtful; see the notes after them.", "structure": {"cell": {"a": 6.612, "b": 8.498, "c": 7.056, "beta": 91.14}, "sites": [["Na", "1a", 0, 0, 0], ["Y", "1b", 0, 0.5, 0], ["Sn", "2l", 0.5, 0.2453, 0.5], ["Br", "2m", 0.2561, 0, 0.65], ["Br", "2n", 0.2224, 0.5, 0.6689], ["Br", "4o", 0.2466, 0.2585, 0.1453]], "relaxed_in": "r²SCAN+rVV10", "starting_structure": "a calculated one from the Alexandria database"}, "values": {"refractive_index_at_long_wavelengths": 2.08, "electronic_permittivity": 4.34, "refractive_index_at_589_nm": 2.19, "refractive_index_at_589_nm_by_polarisation": {"along b": 2.18, "at 32° from a": 2.18, "at 33° from c": 2.22}, "birefringence_at_long_wavelengths": 0.02, "birefringence_at_589_nm": 0.041, "abbe_number": 13, "onset_of_direct_absorption_at_1_per_μm_eV": 3.39, "onset_above_band_gap_eV": 0.01, "onset_of_direct_absorption_at_10_per_μm_eV": 3.68, "direct_absorption_at_589_nm_per_μm": 0, "efficiency_of_an_ideal_solar_cell_0.5_μm_thick_by_direct_absorption_percent": 1.6}, "ground_state": {"method": "r²SCAN+rVV10", "program": "dft", "energy_above_hull_meV_per_atom": 37, "magnetic_order": "none"}, "notes_on_the_results": {"notes": ["Every transition is moved up by 0.52 eV, which makes the least direct gap 3.39 eV, as in HSE06. That is also its band gap.", "The transition across r²SCAN+rVV10's least direct gap, at the zone-boundary point k = (0.5, 0.5, 0), is allowed: its Kane energy 2|p|²/m is 2.10 eV, as a mean over polarisations.", "Some polarisation reaches 1 per μm at 3.39 eV, and at 3.89 eV all of them do, a spread of 0.50 eV. The first polarisation lies at 29° from c and the last along b, 90° apart.", "Up to 10 eV, the mean ε₂, smoothed by 0.1 eV, has peaks of 4.7 at 4.3 eV and 6.6 at 5.8 eV.", "Spin–orbit coupling, which is left out, narrows the least direct gap by 0.10 eV, and may move the onsets by as much."]}, "run_times": {"this_property": ["HSE06 single point with band energies (12 atoms, 36 k-points, bands at 10 k-points): 36 s on 16 vCPUs (Intel Xeon).", "r²SCAN+rVV10 single point with independent-particle optics (12 atoms, 48 k-points, 24-point k-mesh for the optics, 126 bands, k·p interpolation between the k-points): 2.2 min on 4 vCPUs (Intel Xeon).", "r²SCAN+rVV10 single point with independent-particle optics (12 atoms, 48 k-points, 1 k-point for the optics, 34 empty bands): 52 s on 4 vCPUs (Intel Xeon).", "Together these used 22 vCPU-minutes."]}}